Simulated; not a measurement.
{"material": "amorphous SiO₂/largely crystalline HfO₂ with an oxide layer of 50% Ge and 50% Ho", "family": "dipole layers between amorphous silica and largely crystalline hafnia", "design": {"dopant": "Ho", "codopant": "Ge", "share": 50}, "added_cations_1e14_per_cm2": {"Ge": 3.63, "Ho": 3.63}, "method": "Learned potentials made this structure. NEP89 quenched the two films, and PET-MAD relaxed them, and then, with every mass set to 25 u, melted the middle of the stack at 5000 K, held it at 3200 K for 4.5 ps, cooled it to 1400 K in 9 ps and then to 100 K, and relaxed it. r²SCAN in our DFT code at 500 eV (PAW, Γ point, dipole correction) then relaxed it for up to 12 steps, towards 0.12 eV/Å. Atoms tagged 0 stayed where the potentials put them, and those tagged 2 moved as one body. The undoped stacks' and crystalline oxides' values were calculated beforehand in our DFT code, with the same PAW files. A threshold shift is the vacuum step of a blank, which is the same stack with a layer of HfO₂, less this stack's. The learned potential is poor for open 4f shells, so it melted Y in place of Ho, and only the DFT relaxation tells the two apart. There Ho is trivalent, with its 4f electrons held in the core, so their levels are left out of the gap.", "check_against_measurements": "This method missed its check: for six elements, differences between mean shifts were 0.32 V off, where 0.25 was allowed and predicting no change gives 0.44. That supports a large change's direction, and not its size. The other quantities are unchecked. No measured shift was compared for Ge. No measured shift was compared for Ho.", "limits": "There is no silicon channel, gate metal or fixed charge, and the layer was put at the interface by hand. The potentials have no explicit long-range electrostatics. PET-MAD's energies favour large dipoles more than r²SCAN's do, so it probably exaggerates differences between layers. The slab's free faces can set its gap. The melt's height is fixed by an assumed volume for each oxide, which the added thickness mostly repeats.", "note": "This is one small glass. Its step scatters from glass to glass by 0.6 to 1.2 V, depending on the layer, so only the mean of many is a prediction. A state's shares are as our DFT code divides it among the atoms, and another division would give other shares.", "caution": "Some of these results are doubtful; see the notes after them.", "zero_of_the_shifts": "The blank only adds HfO₂ to HfO₂, which should shift nothing, yet its vacuum step lies 0.26 ± 0.05 V from that of the stack with no layer, for an unknown cause. So the zero of these shifts is unsure by about that much, and those from the blank were mostly more negative than the measured ones. This layer's mean shift is negative from the blank and positive from the stack with no layer, so the calculation doesn't show which way it moves a threshold.", "threshold_shift_of_all_cells_V": {"mean": -0.225, "standard_error": 0.069, "cells": 126, "mean_from_the_stack_with_no_layer": 0.033}, "r2SCAN": {"vacuum_step_hafnia_less_silica_eV": -1.613, "slab_gap_eV": 3.617, "highest_filled_state_shares": {"O": 0.95, "Si": 0.04, "Hf": 0.0, "Ho": 0.0, "Ge": 0.0}, "lowest_empty_state_shares": {"O": 0.43, "Si": 0.0, "Hf": 0.54, "Ho": 0.01, "Ge": 0.02}, "threshold_shift_V": -0.064, "largest_force_left_eV_per_angstrom": 0.588, "dopants": {"Ge": {"effective_coordination_number": 3.95, "oxygen_bond_angstrom": 1.756, "share_of_its_oxygens_on_Si": 0.36, "share_of_its_oxygens_on_Hf": 0.5}, "Ho": {"effective_coordination_number": 4.87, "oxygen_bond_angstrom": 2.249, "share_of_its_oxygens_on_Si": 0.29, "share_of_its_oxygens_on_Hf": 0.81}}, "Si_O_Si_bridges": 40, "oxygens_on_one_Si": 16, "O_O_bonds": 0}, "structure_from_the_learned_potentials": {"cell_angstrom": [10.5, 10.5, 29.0], "elements": "O O O O Si O O Si Si Si O O Si O O O O Si Si O O O O O Si Si O Si O O O O O Si Si Si O Si Si Si Si O O O O O O Si O O O O O O O O O O Si Si Si O O Si O O Si O O O Si O O O Hf O O Hf O O O Hf O O Hf O Hf Hf O O O O Hf Hf Hf O O O Hf Hf O O O O O O O Hf Hf Hf Hf O O Hf Hf O O O O Hf O O Hf Hf O Hf O Hf O O O Hf O O O O O O Hf O O O O O Ho Ho O Ho O Ge O O O Ho O O O Ge O O Ge O Ge O O O", "tags": "0100101111100111011011101001101010000000011100100110101000010000011011102121121212222122211211122112222222111111122211111211211212121212222212111111111111111111111111", "positions_angstrom": [[6.782, 2.084, 7.455], [1.189, 5.825, 10.441], [2.41, 1.189, 8.253], [6.141, 0.869, 5.216], [10.072, 8.47, 11.951], [6.708, 7.78, 6.484], [7.382, 6.051, 10.018], [9.211, 0.918, 11.919], [0.264, 4.779, 9.673], [4.895, 7.989, 10.191], [2.333, 2.488, 12.525], [4.824, 8.987, 5.337], [7.979, 6.825, 6.902], [4.973, 2.421, 11.977], [6.892, 3.546, 10.536], [9.623, 2.9, 15.396], [10.348, 5.186, 8.137], [3.055, 10.475, 9.408], [7.874, 7.559, 9.726], [9.706, 1.882, 7.858], [3.242, 0.852, 10.732], [6.42, 1.188, 15.339], [9.367, 4.527, 10.496], [5.014, 4.557, 7.653], [5.546, 2.702, 10.45], [10.426, 5.354, 6.522], [1.465, 5.712, 6.07], [3.564, 1.526, 12.151], [1.861, 9.419, 9.396], [2.702, 5.34, 8.348], [5.219, 5.419, 16.807], [10.083, 3.88, 5.966], [9.971, 10.055, 12.313], [9.359, 0.531, 8.692], [7.016, 2.098, 5.843], [4.957, 0.007, 5.944], [5.346, 5.989, 5.394], [6.513, 0.741, 8.312], [1.21, 9.049, 7.976], [5.143, 7.518, 6.004], [9.977, 2.309, 6.312], [6.468, 8.348, 9.858], [8.949, 8.09, 10.821], [4.6, 7.795, 17.518], [9.336, 6.486, 6.027], [7.905, 10.429, 8.331], [4.224, 9.303, 9.448], [2.366, 6.455, 7.221], [0.948, 1.643, 5.977], [4.561, 8.174, 11.788], [5.867, 1.301, 9.705], [7.331, 5.355, 7.091], [1.056, 8.076, 11.614], [8.602, 1.874, 5.503], [4.3, 3.6, 9.884], [1.222, 7.476, 7.766], [6.362, 3.542, 5.442], [3.753, 7.246, 6.867], [2.174, 0.802, 6.657], [7.846, 4.814, 10.908], [5.979, 4.816, 6.372], [10.334, 9.829, 8.251], [5.356, 10.391, 7.542], [4.13, 4.898, 8.969], [1.809, 9.721, 6.628], [3.632, 5.476, 12.561], [4.368, 6.688, 16.319], [3.577, 0.885, 5.836], [9.2, 0.933, 10.28], [4.558, 6.412, 9.691], [7.366, 0.308, 14.27], [8.545, 7.534, 8.222], [7.637, 5.484, 21.958], [9.58, 6.937, 20.132], [2.385, 6.604, 22.254], [2.444, 6.787, 20.09], [4.242, 0.915, 17.516], [9.387, 1.352, 22.256], [2.013, 7.618, 13.984], [7.635, 8.011, 21.766], [10.012, 9.353, 18.894], [4.135, 4.02, 23.354], [4.127, 2.763, 21.771], [5.886, 7.976, 23.717], [2.385, 1.355, 22.256], [0.658, 4.679, 12.854], [5.888, 6.602, 22.249], [4.135, 9.269, 23.352], [2.388, 5.17, 23.784], [5.408, 9.436, 19.339], [0.189, 8.96, 16.025], [0.632, 8.01, 21.768], [7.494, 2.379, 19.493], [9.423, 10.266, 17.019], [4.053, 0.536, 19.432], [5.889, 5.168, 23.778], [0.634, 2.761, 21.773], [0.556, 6.568, 18.04], [7.543, 2.89, 16.33], [5.887, 1.352, 22.254], [9.386, 2.725, 23.726], [2.383, 7.977, 23.724], [5.886, 10.416, 23.781], [2.387, 10.418, 23.782], [4.135, 0.238, 21.962], [7.635, 2.76, 21.77], [5.642, 6.462, 19.943], [9.382, 5.384, 18.704], [6.424, 5.306, 18.404], [0.558, 2.189, 19.568], [4.128, 7.822, 19.577], [2.394, 1.509, 20.079], [4.874, 7.138, 14.84], [0.636, 9.266, 23.353], [7.636, 9.265, 23.351], [9.387, 10.415, 23.782], [7.661, 5.075, 12.48], [0.21, 4.008, 19.215], [2.657, 9.309, 19.425], [4.594, 8.831, 13.715], [4.337, 3.044, 14.792], [7.637, 0.236, 21.964], [1.908, 6.302, 12.259], [3.767, 1.306, 15.364], [9.385, 7.974, 23.72], [0.859, 8.04, 19.613], [0.106, 6.17, 15.364], [7.638, 4.019, 23.351], [6.334, 3.25, 17.946], [9.385, 5.168, 23.78], [8.212, 1.489, 17.748], [0.637, 4.017, 23.357], [5.814, 1.45, 20.096], [5.885, 2.728, 23.722], [7.767, 6.734, 18.266], [0.637, 0.234, 21.963], [0.638, 5.482, 21.964], [2.385, 2.727, 23.728], [9.388, 6.601, 22.251], [4.127, 8.012, 21.768], [9.297, 1.506, 20.154], [4.135, 5.486, 21.963], [1.829, 1.581, 15.39], [4.128, 9.743, 15.457], [5.275, 4.45, 13.563], [5.69, 9.74, 16.958], [3.836, 0.455, 13.332], [9.134, 4.753, 14.09], [0.351, 1.466, 17.613], [0.446, 7.882, 14.705], [7.739, 9.349, 17.495], [9.988, 2.27, 12.415], [2.785, 6.405, 16.355], [7.928, 8.478, 19.492], [7.812, 0.952, 12.799], [0.985, 3.322, 10.109], [7.173, 4.023, 14.752], [0.885, 3.196, 11.866], [8.492, 4.574, 17.101], [8.696, 0.086, 15.162], [0.634, 2.527, 16.189], [1.423, 4.014, 16.737], [1.252, 5.735, 16.645], [6.447, 9.482, 13.965], [9.708, 7.684, 13.408], [7.857, 4.359, 19.646]]}, "structure_after_r2SCAN": {"cell_angstrom": [10.5, 10.5, 29.0], "elements": "O O O O Si O O Si Si Si O O Si O O O O Si Si O O O O O Si Si O Si O O O O O Si Si Si O Si Si Si Si O O O O O O Si O O O O O O O O O O Si Si Si O O Si O O Si O O O Si O O O Hf O O Hf O O O Hf O O Hf O Hf Hf O O O O Hf Hf Hf O O O Hf Hf O O O O O O O Hf Hf Hf Hf O O Hf Hf O O O O Hf O O Hf Hf O Hf O Hf O O O Hf O O O O O O Hf O O O O O Ho Ho O Ho O Ge O O O Ho O O O Ge O O Ge O Ge O O O", "tags": "0100101111100111011011101001101010000000011100100110101000010000011011102121121212222122211211122112222222111111122211111211211212121212222212111111111111111111111111", "positions_angstrom": [[6.782, 2.084, 7.455], [1.093, 5.646, 10.415], [2.41, 1.189, 8.253], [6.141, 0.869, 5.216], [10.289, 8.467, 11.818], [6.708, 7.78, 6.484], [7.511, 6.078, 10.144], [9.256, 0.767, 11.882], [0.206, 4.593, 9.615], [4.91, 7.941, 10.073], [2.203, 2.119, 12.495], [4.824, 8.987, 5.337], [7.979, 6.825, 6.902], [4.872, 2.308, 12.001], [6.724, 3.672, 10.862], [9.525, 2.065, 15.117], [10.348, 5.186, 8.137], [3.083, 10.424, 9.329], [7.938, 7.581, 9.751], [9.706, 1.882, 7.858], [3.363, 0.765, 10.64], [6.374, 0.613, 15.135], [9.276, 4.216, 10.303], [5.014, 4.557, 7.653], [5.492, 2.705, 10.514], [10.426, 5.354, 6.522], [1.465, 5.712, 6.07], [3.541, 1.303, 12.127], [1.854, 9.419, 9.397], [2.702, 5.34, 8.348], [5.49, 4.857, 16.291], [10.083, 3.88, 5.966], [10.317, 10.076, 12.135], [9.359, 0.531, 8.692], [7.016, 2.098, 5.843], [4.957, 0.007, 5.944], [5.346, 5.989, 5.394], [6.513, 0.741, 8.312], [1.21, 9.049, 7.976], [5.143, 7.518, 6.004], [9.977, 2.309, 6.312], [6.498, 8.33, 9.873], [9.068, 8.194, 10.748], [4.656, 7.131, 17.234], [9.336, 6.486, 6.027], [7.905, 10.429, 8.331], [4.221, 9.214, 9.295], [2.366, 6.455, 7.221], [0.948, 1.643, 5.977], [4.401, 8.001, 11.608], [5.942, 1.361, 9.721], [7.331, 5.355, 7.091], [1.237, 7.934, 11.498], [8.602, 1.874, 5.503], [4.275, 3.578, 9.867], [1.222, 7.476, 7.766], [6.362, 3.542, 5.442], [3.753, 7.246, 6.867], [2.174, 0.802, 6.657], [7.93, 4.793, 10.99], [5.979, 4.816, 6.372], [10.334, 9.829, 8.251], [5.356, 10.391, 7.542], [4.13, 4.898, 8.969], [1.809, 9.721, 6.628], [3.618, 5.178, 12.417], [4.489, 6.083, 15.992], [3.577, 0.885, 5.836], [9.191, 0.92, 10.263], [4.642, 6.369, 9.589], [7.301, -0.316, 14.062], [8.545, 7.534, 8.222], [7.678, 4.794, 21.629], [9.633, 6.231, 19.797], [2.426, 5.914, 21.926], [2.477, 6.119, 19.77], [4.357, 0.372, 17.322], [9.428, 0.662, 21.927], [2.256, 7.496, 13.864], [7.676, 7.321, 21.437], [9.988, 8.717, 18.685], [4.176, 3.33, 23.026], [4.168, 2.073, 21.443], [5.926, 7.286, 23.389], [2.426, 0.665, 21.927], [0.727, 4.442, 12.785], [5.928, 5.912, 21.921], [4.175, 8.579, 23.024], [2.429, 4.48, 23.456], [5.388, 8.792, 19.05], [0.392, 8.596, 15.964], [0.673, 7.32, 21.44], [7.531, 1.783, 19.174], [9.378, 9.708, 16.831], [4.109, -0.09, 19.191], [5.929, 4.478, 23.45], [0.674, 2.071, 21.445], [0.642, 6.031, 17.68], [7.511, 2.276, 15.978], [5.927, 0.662, 21.926], [9.427, 2.035, 23.398], [2.424, 7.287, 23.395], [5.926, 9.726, 23.452], [2.427, 9.728, 23.454], [4.176, -0.452, 21.634], [7.676, 2.07, 21.442], [5.714, 5.822, 19.608], [9.499, 4.75, 18.296], [6.518, 4.734, 18.038], [0.599, 1.591, 19.299], [4.146, 7.165, 19.284], [2.414, 0.833, 19.776], [4.916, 6.618, 14.536], [0.676, 8.576, 23.024], [7.677, 8.575, 23.023], [9.427, 9.725, 23.454], [8.11, 5.114, 12.544], [0.317, 3.419, 18.934], [2.67, 8.638, 19.122], [4.345, 8.371, 13.566], [4.327, 2.654, 14.768], [7.677, -0.454, 21.636], [1.947, 6.08, 12.145], [3.853, 0.846, 15.246], [9.426, 7.284, 23.392], [0.903, 7.429, 19.292], [0.245, 5.92, 14.975], [7.678, 3.328, 23.022], [6.369, 2.694, 17.642], [9.425, 4.478, 23.452], [8.196, 0.911, 17.447], [0.677, 3.327, 23.029], [5.881, 0.805, 19.792], [5.925, 2.038, 23.394], [7.878, 6.125, 17.897], [0.677, -0.456, 21.634], [0.678, 4.792, 21.636], [2.425, 2.037, 23.399], [9.428, 5.911, 21.922], [4.168, 7.322, 21.44], [9.327, 0.893, 19.83], [4.176, 4.796, 21.635], [1.906, 1.063, 15.234], [4.068, 9.254, 15.33], [5.22, 4.132, 13.625], [5.698, 9.135, 16.733], [3.846, 0.154, 13.222], [9.24, 4.176, 14.033], [0.331, 0.886, 17.374], [0.613, 7.698, 14.521], [7.714, 8.77, 17.343], [9.868, 2.223, 12.396], [2.96, 5.556, 16.007], [7.996, 7.776, 19.216], [7.862, 0.476, 12.709], [0.991, 3.151, 10.035], [7.189, 3.333, 14.336], [0.876, 2.986, 11.784], [8.571, 4.012, 16.638], [8.585, -0.695, 14.98], [0.566, 1.888, 15.91], [1.071, 3.543, 16.297], [1.29, 5.268, 16.232], [6.284, 8.969, 13.717], [9.895, 7.759, 13.272], [7.971, 3.767, 19.246]]}, "notes_on_the_results": {"known_limit": "Where our DFT code holds a lanthanide's 4f shell in the core, it uses pslibrary's PAW files with an added f projector. That projector was set by agreement with VASP, so a repeat in VASP isn't wholly independent. "}, "run_times": ["melt and quench of 2 cells with the learned potential PET-MAD, 64 runs (166 atoms): 2,345 to 5,804 s each on 4 vCPUs (AMD EPYC, Intel Xeon).", "r²SCAN relaxation in our DFT code, 127 runs (166 atoms): 104 to 1,293 s each on 16 vCPUs (AMD EPYC, Intel Xeon).", "HSE06 single point in our DFT code, 4 runs (166 atoms): 643 to 992 s each on 16 vCPUs (AMD EPYC)."]}